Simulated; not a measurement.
{"formula": "ZrMn11B", "space_group": "P1", "property": "orbital make-up of the electronic states", "method": {"name": "r²SCAN, with Löwdin's projections of the states", "program": "our DFT code", "known_error": "In our tests on 61 crystals, our DFT code and VASP agreed within 0.05 eV on a centre and 1 point on a share nine times in ten, but another choice of orbitals often changes a share by 10 to 60% of itself, and typically moves a centre by 0.1 eV, or by 0.3 for an early metal's d and 0.7 for a metal's p."}, "notes": ["Our DFT code projects the states on free atoms' orbitals, made orthogonal by Löwdin's method, and our own script averages over energy, so counts and shares are approximate.", "A shell's centre is the mean energy of the middle 80% of its filled states, over all its element's atoms, and its marks are the means around their 10% and 90% points. Its count includes its share of the bonds, so a formally empty shell has one too.", "Energies are from the Fermi level, and states are counted down to −12 eV, or −17 for Zr 4d and B 2p. A shell may have gaps between its marks, so its centre is a mean and needn't be a level. Weight in a distant band can pull a mark far out, and the centre too.", "Densities of states are of both spins, and are converged to about 5%, except beside narrow peaks and in dips. Those at the Fermi level are averaged over about 0.1 eV, so beside a steep edge they take in its tail.", "The rest of the states lies in shells that aren't named, such as most elements' outer s, or in no orbital, as between the atoms. Most metals' empty p shells aren't projected on, so their neighbours' counts and shares take in part of that weight.", "The remaining notes are on the crystal's structure and ground state.", "r²SCAN can give a metal moments that are too large, or that the real one lacks, and can choose the wrong order.", "r²SCAN's large moments on Mn made several metals' volumes over 5% too large in our tests."], "caution": "The crystal's structure or ground state is in some doubt; see the notes after the results.", "structure": {"cell": {"a": 4.857, "b": 6.411, "c": 6.605, "alpha": 84.44, "beta": 68.72, "gamma": 71.42}, "sites": [["Zr", "1a", 0, 0, 0], ["Mn", "1a", 0.0211, 0.3697, 0.6631], ["Mn", "1a", 0.0213, 0.9973, 0.5163], ["Mn", "1a", 0.03, 0.4978, 0.0215], ["Mn", "1a", 0.3281, 0.2029, 0.2101], ["Mn", "1a", 0.3548, 0.6352, 0.6476], ["Mn", "1a", 0.4976, 0.0004, 0.5248], ["Mn", "1a", 0.5051, 0.7609, 0.2151], ["Mn", "1a", 0.5471, 0.2334, 0.7895], ["Mn", "1a", 0.6721, 0.3408, 0.3541], ["Mn", "1a", 0.6962, 0.7722, 0.8089], ["Mn", "1a", 0.9998, 0.6517, 0.3681], ["B", "1a", 0.5667, 0.4569, 0.0276]], "relaxed_in": "r²SCAN", "starting_structure": "a calculated one from the Alexandria database"}, "values": {"filled_shells": {"Zr 4d": {"electrons_per_atom": 3.2, "centre_eV": -1.99, "lower_mark_eV": -4.7, "upper_mark_eV": -0.4}, "Mn 3d": {"electrons_per_atom": 5.6, "centre_eV": -3.2, "lower_mark_eV": -4.6, "upper_mark_eV": -1.1}, "B 2p": {"electrons_per_atom": 3.0, "centre_eV": -3.46, "lower_mark_eV": -5.8, "upper_mark_eV": -0.9}}, "states_at_the_fermi_level_per_eV_per_atom": 0.42, "mean_states_per_eV_per_atom_in_ranges_from_the_fermi_level": {"−1.5 to 0 eV": 0.7, "−0.3 to 0 eV": 0.58, "0 to 0.3 eV": 0.66, "0 to 1.5 eV": 1.14}, "shares_at_the_fermi_level_percent": {"Mn 3d": 70, "Zr 4d": 11, "B 2p": 3, "the rest": 16}, "states_at_the_fermi_level_per_eV_per_atom_of_its_element": {"Zr 4d": 0.63, "Mn 3d": 0.35, "B 2p": 0.17}}, "ground_state": {"method": "r²SCAN", "program": "our DFT code", "energy_above_hull_meV_per_atom": 152, "magnetic_order": "antiferromagnetic"}, "notes_on_the_results": {"notes": ["Within 1.5 eV of the Fermi level the density of states, per eV and atom and averaged over about 0.1 eV, is highest (1.44) at +0.50 eV. Within 1.5 eV of the Fermi level it is lowest (0.42) at the Fermi level.", "The remaining notes are on the crystal's structure and ground state.", "The crystal's relaxation began in space group C2/m with 13 atoms in the primitive cell, and didn't keep that symmetry.", "A non-collinear magnetic order, of which none was calculated, is likely to be lower.", "Against the structure on which the magnetic orders were first compared, the lowest one's relaxation strains the crystal by up to 2.1% and shifts atoms by up to 0.32 Å."]}, "run_times": {"this_property": ["Our DFT code, r²SCAN single point with density of states (26 atoms, 144 k-points, 968-point k-mesh for the density of states, spin-polarised): 6.4 min on 16 vCPUs (AMD EPYC)."]}}